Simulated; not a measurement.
{"formula": "Ba3SeF3", "space_group": "R-3", "property": "spin–orbit splittings at the band edges", "method": {"name": "r²SCAN with spin–orbit coupling", "program": "dft", "known_error": "In our tests on 11 semiconductors with no atom heavier than tellurium, r²SCAN's split-off energies were typically 5% under the measured ones (in Carrier and Wei, arXiv:cond-mat/0403409), while its gaps are usually too narrow, and its spin splittings have had only one test against measurement (Sakano et al., arXiv:1205.3005)."}, "notes": ["The bands, and so the gap, were made self-consistent with spin–orbit coupling, with no atom moved.", "The crystal has an inversion, which with time reversal keeps every level twofold, so no band's spins are split.", "Coordinates of k are in the reciprocal axes of the conventional cell."], "caution": "The crystal's structure or ground state is in some doubt; see the notes after the results.", "values": {"r²SCAN_gap_without_the_coupling_eV": 0.5, "r²SCAN_gap_with_the_coupling_eV": 0.5, "valence_top_at": "zone-boundary point k = (0, 0.5, 1)", "conduction_bottom_at": "zone-boundary point k = (0, 0.5, 1)", "valence_spin_splitting_meV": 0, "valence_spin_splitting_coefficient_α_eV_Å": 0, "conduction_spin_splitting_meV": 0, "conduction_spin_splitting_coefficient_α_eV_Å": 0}, "structure": {"cell": {"a": 7.73, "c": 22.329}, "sites": [["Ba", "18f", 0.0003, 0.3293, 0.088], ["Se", "6c", 0, 0, 0.3333], ["F", "18f", 0.0019, 0.6678, 0.4604]], "relaxed_in": "r²SCAN+rVV10", "starting_structure": "a calculated one from the Alexandria database"}, "ground_state": {"method": "r²SCAN+rVV10", "program": "dft", "energy_above_hull_meV_per_atom": 65, "magnetic_order": "none"}, "notes_on_the_results": {"notes": ["Without the coupling, neither edge is a threefold level that lies clear of the other bands, so no split-off energy is given.", "The remaining notes are on the crystal's structure and ground state.", "In r²SCAN+rVV10, a gap as narrow as this crystal's is often half the real one, or less."]}, "run_times": {"this_property": ["r²SCAN single point, 2 runs (14 atoms): 7 s (25 k-points) and 16 s (100 k-points) on 4 vCPUs (AMD EPYC).", "r²SCAN single point with band energies, 2 runs (14 atoms, 4×4×4 k-mesh): 10 s (bands at 39 k-points) and 14 s (bands at 81 k-points) on 16 vCPUs (AMD EPYC).", "r²SCAN single point with band energies (14 atoms, 4×4×4 k-mesh, bands at 15 k-points): 18 s on 4 vCPUs (AMD EPYC).", "r²SCAN+SOC single point with band energies (14 atoms, 50 k-points, with a search for the band edges over many further k-points): 13 s on 16 vCPUs (AMD EPYC).", "Together these used 13 vCPU-minutes."]}}